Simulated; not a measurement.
{"formula": "Ni2CrTe3", "space_group": "P2_1/m", "property": "orbital make-up of the electronic states", "method": {"name": "r²SCAN+rVV10, with Löwdin's projections of the states", "program": "our DFT code", "known_error": "In our tests on 61 crystals, our DFT code and VASP agreed within 0.05 eV on a centre and 1 point on a share nine times in ten, but another choice of orbitals often changes a share by 10 to 60% of itself, and typically moves a centre by 0.1 eV, or by 0.3 for an early metal's d and 0.7 for a metal's p."}, "notes": ["Our DFT code projects the states on free atoms' orbitals, made orthogonal by Löwdin's method, and our own script averages over energy, so counts and shares are approximate.", "A shell's centre is the mean energy of the middle 80% of its filled states, over all its element's atoms, and its marks are the means around their 10% and 90% points. Its count includes its share of the bonds, so a formally empty shell has one too.", "Energies are from the Fermi level, and states are counted down to −12 eV, or −17 for Cr 3d, Te 5s and Te 5p. A shell may have gaps between its marks, so its centre is a mean and needn't be a level. Weight in a distant band can pull a mark far out, and the centre too.", "Densities of states are of both spins, and are converged to about 5%, except beside narrow peaks and in dips. Those at the Fermi level are averaged over about 0.1 eV, so beside a steep edge they take in its tail.", "The rest of the states lies in shells that aren't named, such as most elements' outer s, or in no orbital, as between the atoms. Most metals' empty p shells aren't projected on, so their neighbours' counts and shares take in part of that weight.", "These states are calculated without spin–orbit coupling, which would split Te 5p.", "The remaining notes are on the crystal's structure and ground state.", "r²SCAN+rVV10 can give a metal moments that are too large, or that the real one lacks, and can choose the wrong order."], "structure": {"cell": {"a": 7.341, "b": 3.743, "c": 10.023, "beta": 106.15}, "sites": [["Ni", "2e", 0.0428, 0.25, 0.428], ["Ni", "2e", 0.5877, 0.25, 0.0855], ["Cr", "2e", 0.2122, 0.25, 0.7038], ["Te", "2e", 0.5801, 0.25, 0.8311], ["Te", "2e", 0.7256, 0.25, 0.493], ["Te", "2e", 0.945, 0.25, 0.1704]], "relaxed_in": "r²SCAN+rVV10", "starting_structure": "a calculated one from the Alexandria database"}, "values": {"filled_shells": {"Ni 3d": {"electrons_per_atom": 8.9, "centre_eV": -2.14, "lower_mark_eV": -3.9, "upper_mark_eV": -0.8}, "Cr 3d": {"electrons_per_atom": 5.0, "centre_eV": -2.14, "lower_mark_eV": -4.5, "upper_mark_eV": -0.7}, "Te 5s": {"electrons_per_atom": 1.8, "centre_eV": -11.67, "lower_mark_eV": -12.6, "upper_mark_eV": -7.1}, "Te 5p": {"electrons_per_atom": 4.3, "centre_eV": -3.43, "lower_mark_eV": -5.5, "upper_mark_eV": -0.9}}, "states_at_the_fermi_level_per_eV_per_atom": 0.42, "mean_states_per_eV_per_atom_in_ranges_from_the_fermi_level": {"−1.5 to 0 eV": 1.05, "−0.3 to 0 eV": 0.58, "0 to 0.3 eV": 0.55, "0 to 1.5 eV": 0.48}, "shares_at_the_fermi_level_percent": {"Ni 3d": 42, "Te 5p": 38, "Cr 3d": 15, "Te 5s": 1, "the rest": 4}, "states_at_the_fermi_level_per_eV_per_atom_of_its_element": {"Ni 3d": 0.52, "Cr 3d": 0.38, "Te 5s": 0.008, "Te 5p": 0.31}}, "ground_state": {"method": "r²SCAN+rVV10", "program": "our DFT code", "energy_above_hull_meV_per_atom": 54, "magnetic_order": "antiferromagnetic"}, "notes_on_the_results": {"notes": ["Within 1.5 eV of the Fermi level the density of states, per eV and atom and averaged over about 0.1 eV, is highest (1.49) at the lower end of that range. Within 1.5 eV of the Fermi level it is lowest (0.30) at +0.70 eV."]}, "run_times": {"this_property": ["Our DFT code, r²SCAN+rVV10 single point with density of states (24 atoms, 120 k-points, 630-point k-mesh for the density of states, spin-polarised): 4.2 min on 16 vCPUs (AMD EPYC)."]}}